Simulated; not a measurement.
{"formula": "Cs6Te2Se", "space_group": "Immm", "property": "spin–orbit splittings at the band edges", "method": {"name": "r²SCAN with spin–orbit coupling", "program": "dft", "known_error": "In our tests on 11 semiconductors with no atom heavier than tellurium, r²SCAN's split-off energies were typically 5% under the measured ones (in Carrier and Wei, arXiv:cond-mat/0403409), while its gaps are usually too narrow, and its spin splittings have had only one test against measurement (Sakano et al., arXiv:1205.3005)."}, "notes": ["The bands, and so the gap, were made self-consistent with spin–orbit coupling, with no atom moved.", "The crystal has an inversion, which with time reversal keeps every level twofold, so no band's spins are split.", "Coordinates of k are in the reciprocal axes of the conventional cell.", "The remaining notes are on the crystal's structure and ground state.", "The gap in r²SCAN+rVV10 is typically 20 to 30% too narrow, by our tests.", "With spin–orbit coupling a gap in r²SCAN+rVV10 is usually too narrow, so it needn't be nearer the real one than the gap without."], "structure": {"cell": {"a": 6.133, "b": 8.719, "c": 18.391}, "sites": [["Cs", "4g", 0, 0.2657, 0], ["Cs", "8l", 0, 0.2417, 0.3389], ["Te", "4i", 0, 0, 0.1648], ["Se", "2c", 0.5, 0.5, 0]], "relaxed_in": "r²SCAN+rVV10", "starting_structure": "a calculated one from the Alexandria database"}, "values": {"r²SCAN_gap_without_the_coupling_eV": 2.23, "r²SCAN_gap_with_the_coupling_eV": 2.1, "valence_top_at": "zone-boundary point k = (0, 0, 1)", "conduction_bottom_at": "Γ", "valence_spin_splitting_meV": 0, "valence_spin_splitting_coefficient_α_eV_Å": 0, "conduction_spin_splitting_meV": 0, "conduction_spin_splitting_coefficient_α_eV_Å": 0}, "ground_state": {"method": "r²SCAN+rVV10", "program": "dft", "energy_above_hull_meV_per_atom": 23, "magnetic_order": "none"}, "notes_on_the_results": {"notes": ["Without the coupling, neither edge is a threefold level that lies clear of the other bands, so no split-off energy is given."]}, "run_times": {"this_property": ["r²SCAN single point, 2 runs (9 atoms): 13 s (24 k-points) and 23 s (72 k-points) on 4 vCPUs (Intel Xeon).", "r²SCAN single point with band energies, 2 runs (9 atoms, 24 k-points): 35 s (bands at 46 k-points) and 36 s (bands at 30 k-points) on 4 vCPUs (Intel Xeon).", "r²SCAN+SOC single point with band energies (9 atoms, 24 k-points, with a search for the band edges over many further k-points): 27 s on 16 vCPUs (Intel Xeon).", "Together these used 14 vCPU-minutes."]}}